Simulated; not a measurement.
{"fragment": "H2", "formula": "H2", "covered_by": "Cl*, 10 in the cell, or 8.5 a nm²", "face": "CoSi(100)", "about": "Part of a network of reactions for the thermal atomic layer deposition of CoSi on itself. The slab was cut from the crystal at rev-vdW-DF2's lattice (a = 4.419 Å), and is 7.5 Å thick, with its lowest 50% of atoms held and Co and Si outermost. In rev-vdW-DF2 it had the lowest surface energy, by only 1 to 3%, of 29 endings of 6 low-index faces that aren't polar, each in its smallest cell, at chemical potentials midway between those of the film's equilibria with its two neighbouring solids. In rev-vdW-DF2's tests of this slab with Cl, CO and an adatom, a finer k-mesh than the energies' moved an energy of adsorption by up to 0.008 eV (0.5%), a wider cell (where the site was the same) by 0.005 eV (0.3%), and more held layers by 0.01 eV (0.7%), where the percentages are of those energies' mean size. The clean slab has no moment in rev-vdW-DF2, but r²SCAN+rVV10 has a magnetic state that is 20 meV an atom lower, which isn't used.", "method": "Plane-wave PAW DFT in our DFT code. rev-vdW-DF2 made the structures and vibrations, from starts that learned potentials proposed, and r²SCAN+rVV10, optB88-vdW and RPBE are single points on those structures. optB88-vdW is close kin to rev-vdW-DF2, so their agreement shows little. RPBE has no dispersion, so it binds large fragments too weakly, to the slab and to each other. A star marks what is adsorbed. Energies are electronic, with no zero-point energy unless they say so. PET-MAD ran with D3 dispersion. The slab is Co48Si48, with its lowest 48 atoms held, in a cell of 1.17 nm² by 25 Å, with a dipole correction. Its k-mesh is 2×2 shifted for structures and 3×3 for energies, which are extrapolated from a Gaussian smearing of 0.2 eV. Each energy had a search for lower electronic states. rev-vdW-DF2's also tested for a magnet, and the other methods have spin only where it found one. In a bond or a structure the slab's atoms are marked (s) and the layer's (l), and z is from the slab's highest atom under the layer alone. Atoms count as bonded within 1.22 times the sum of their covalent radii plus 0.1 Å, and hollows of different stacking aren't told apart. Wavenumbers are with the slab held still, so by the reduced mass the stretch of a bond to one of its atoms is too low, by up to about half where that atom is much the lighter. The layer is held still too, so the stretch of a heavy atom's bond to one of its light atoms can be several times too low. The layer's copies are spectators, and whatever the equation names is added to them. Every structure has that same count, which stay whole on the slab but are arranged anew, and its energy is taken against the layer alone, as its own search arranged it, which needn't be the lowest way. What is added can squeeze the spectators into the rest of a small cell, which can cost more than on a wide face at this coverage. Only a metal atom that is added, bare or in a complex, may bond to spectators, and not if one of its ligands is their like. Any other bond to one counts as another species, and so as another step. Whether such a layer would form, or last at a process's temperature, isn't tested here.", "the_layer_alone_in_rev-vdW-DF2": {"copies_by_their_bonds": {"Cl to 1 Co and 1 Si": 8, "Cl to 1 Si": 2}, "it_rebuilds_the_face": "It moves atoms of the slab by up to about 1.1 Å."}, "known_errors": ["Against 9 binding energies of H, O and small molecules on Ru, Rh and Ir, derived from measurements, the mean absolute error was 0.33 eV (29% of the mean size) in rev-vdW-DF2, 0.49 (43%) in r²SCAN+rVV10, 0.33 (29%) in optB88-vdW and 0.29 (25%) in RPBE. In rev-vdW-DF2, all of them were too strong. RPBE's error is mostly that of NH₃ and two alkanes, which it binds too weakly or not at all. In rev-vdW-DF2, 7 differences between them of over 0.2 eV (0.61 on average) were 25% off, and 100% had the right sign. So rev-vdW-DF2 missed our pass mark (0.2 eV and 25%, with differences under 50% off and 85% right in sign). Trends between faces are barely tested. No measured case had a halogen, a precursor or a large ligand, or was on Mo or a compound.", "That check is of clean faces. Among spectators only two values were checked, water's binding among O on Ru and CO's barrier to burning among O on Rh (with 0.44 of a layer, against the measured 0.5), and the mean absolute error was 0.18 eV (20% of the mean size) in rev-vdW-DF2, 0.33 (37%) in r²SCAN+rVV10, 0.18 (21%) in optB88-vdW and 0.27 (30%) in RPBE. These are too few for a pass.", "A lower arrangement may exist. A fragment that is no step's reactant has seldom had such a start.", "Of 161 random states and tops on covered faces, a search twice as long from another seed found one lower by over 0.1 eV for 29 (18%), by 1.12 eV at most, and only a higher one for 25. It found one for 1 of the 2 that had none.", "In 14 random cases with no spin in the narrower cells, VASP's r²SCAN+rVV10 gave the saddles' heights over their two ends within 0.008 eV of this program's on average (1.0% of their mean size), and 0.04 eV at worst."], "search": "The learned potential PET-MAD relaxed 112 starts, and then 64 changes to the lowest. The starts brought the free molecule down onto the layer or into a hole in it, or took its poses from the clean face, so a lower form may lie behind a barrier. Some were set aside, as it left the surface (5 starts). Another learned potential relaxed the lowest again. DFT relaxed 4 of the proposed structures.", "reaction": "H2(g) → H2*", "its_energy_eV": {"covered": {"rev-vdW-DF2": -0.11, "r²SCAN+rVV10": -0.23, "optB88-vdW": -0.06, "RPBE": 0.23, "range": "0.46 eV, 292% of their mean size (0.17 eV without RPBE)", "signs": "differ, but only by RPBE's"}, "clean": {"rev-vdW-DF2": -0.66, "r²SCAN+rVV10": -0.83, "optB88-vdW": -0.59, "RPBE": -0.44}}, "rise_from_the_clean_face_eV": {"rev-vdW-DF2": 0.55, "r²SCAN+rVV10": 0.61, "optB88-vdW": 0.53, "RPBE": 0.66, "range": "0.13 eV, 22% of their mean size (0.08 eV without RPBE)", "signs": "agree"}, "in_rev-vdW-DF2": {"bonded": "H to 1 Co (×2)", "bonded_on_the_clean_face": "H to 1 Co (×2)", "bonds_to_the_slab_Å": {"H1–Co(s)": [1.63], "H2–Co(s)": [1.62]}, "own_bonds_Å": {"H1–H2": 0.85}, "bader_charge_e": 0.02, "bader_charges_e": {"H1": 0.01, "H2": 0.02}, "work_function_eV": {"the_layer_alone": 5.66, "with_it": 5.68}, "wavenumbers_cm-1": "253 465 580 995 1621 2965", "to_the_nearest_spectators_Å": ["H2–Cl(l) 2.55", "H1–Cl(l) 2.80", "H2–Cl(l) 2.93"], "structure_Å": "H1 0.00 0.00 0.58; H2 -0.84 -0.06 0.68; Co(s) -0.60 -0.32 -0.90; Cl(l) -3.27 0.22 1.40; Cl(l) -0.05 -2.65 1.48; Cl(l) -0.73 2.87 0.56"}, "notes_on_the_results": {"doubts": ["H2*, with the layer, moves an atom of the slab by about 1.15 Å, so it doesn't simply lie on the face as that was cut."]}, "run_times": ["a search for a fragment's layers with the learned potential PET-MAD (114 atoms): 3,923 s on 16 vCPUs (AMD EPYC).", "anneals by molecular dynamics, and relaxations with a learned potential, and not DFT (106 atoms): 85 s on one shared H100.", "relaxations with a learned potential, and not DFT, 2 runs (106 to 108 atoms): 1 to 2 s each on one shared H100.", "rev-vdW-DF2 relaxation of a slab in our DFT code, 8 runs (106 to 108 atoms): 95 to 193 s each on 16 vCPUs (AMD EPYC, Intel Xeon).", "rev-vdW-DF2 single point on a slab in our DFT code, with a search for lower electronic states, 7 runs (106 to 108 atoms): 36 to 1,072 s each on 16 vCPUs (AMD EPYC, Intel Xeon).", "a search for a fragment's poses with the learned potential PET-MAD (98 atoms): 341 s on 16 vCPUs (AMD EPYC).", "a search for a fragment's poses among spectators with the learned potential PET-MAD (108 atoms): 1,314 s on 16 vCPUs (AMD EPYC).", "r²SCAN+rVV10 single point on a slab in our DFT code, with a search for lower electronic states, 4 runs (106 to 108 atoms): 188 to 413 s each on 16 vCPUs (AMD EPYC, Intel Xeon).", "optB88-vdW single point on a slab in our DFT code, with a search for lower electronic states, 4 runs (106 to 108 atoms): 56 to 197 s each on 16 vCPUs (AMD EPYC, Intel Xeon).", "RPBE single point on a slab in our DFT code, with a search for lower electronic states, 4 runs (106 to 108 atoms): 47 to 89 s each on 16 vCPUs (AMD EPYC, Intel Xeon).", "rev-vdW-DF2 force constants of an adsorbate by finite differences in our DFT code (108 atoms): 217 s on 16 vCPUs (AMD EPYC).", "rev-vdW-DF2 relaxation with a molecule's height held in our DFT code, with the learned potential PET-MAD choosing the steps, 2 runs (108 atoms): 128 to 150 s each on 16 vCPUs (AMD EPYC)."]}